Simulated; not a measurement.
{"series": "Responses to fields and strains: Fluorite oxides with 1 Ba on cation sites and 1 W on cation sites, in a cell of 32 formula units, stress-free", "what_changes": "the host", "about": "These values are gathered from the members' own records, and the series may have further members that aren't given here. A pair of members is compared in the methods that have both. The methods disagree on it if two put it in opposite orders, each by more than any stated margin, and it's otherwise too close to tell if one is within that margin. Signs are counted likewise. A percentage is null where the mean size is within the margin. Agreement between methods doesn't show that they're right.", "quantities": [{"quantity": "the polar phase's mean static permittivity", "methods_and_checks": ["DFT, for one domain at 0 K, from structures that the learned potential PET-MAD proposed. Each functional has its own relaxations. Against measurements, the static permittivity of stress-free cells in r²SCAN+rVV10 had errors of −31 to +145% (8 values) in HfO2 and its alloys and −11 to +27% (6 values) in ZrO2 and its alloys."], "members": [{"member": "Hf0.5Zr0.5O2", "r²SCAN+rVV10": 25.1, "r²SCAN": 26.5, "PBEsol": 26.5, "LDA": 24.6, "HSE06": 26.0}, {"member": "HfO2", "r²SCAN+rVV10": 23.1, "r²SCAN": 24.2, "PBEsol": 24.5, "LDA": 23.0, "HSE06": 23.5}, {"member": "ZrO2", "r²SCAN+rVV10": 27.6, "r²SCAN": 29.7, "PBEsol": 28.9, "LDA": 26.6, "HSE06": 28.7}], "agreement": {"margin": 0.3, "all methods": {"on_each_member's_sign": {"agree": 3, "disagree": 0}, "on_each_pair's_order": {"agree": 3, "disagree": 0}}, "r²SCAN against r²SCAN+rVV10": {"on_each_member's_sign": {"agree": 3, "disagree": 0}, "on_each_pair's_order": {"agree": 3, "disagree": 0}, "mean_difference": 1.53, "mean_absolute_difference_as_percent_of_the_mean_size": 6.1, "mean_absolute_difference_in_changes_between_members_as_percent_of_their_mean_size": 22.2}, "PBEsol against r²SCAN+rVV10": {"on_each_member's_sign": {"agree": 3, "disagree": 0}, "on_each_pair's_order": {"agree": 3, "disagree": 0}, "mean_difference": 1.37, "mean_absolute_difference_as_percent_of_the_mean_size": 5.4, "mean_absolute_difference_in_changes_between_members_as_percent_of_their_mean_size": 2.2}, "LDA against r²SCAN+rVV10": {"on_each_member's_sign": {"agree": 3, "disagree": 0}, "on_each_pair's_order": {"agree": 3, "disagree": 0}, "mean_difference": -0.533, "mean_absolute_difference_as_percent_of_the_mean_size": 2.1, "mean_absolute_difference_in_changes_between_members_as_percent_of_their_mean_size": 20.0}, "HSE06 against r²SCAN+rVV10": {"on_each_member's_sign": {"agree": 3, "disagree": 0}, "on_each_pair's_order": {"agree": 3, "disagree": 0}, "mean_difference": 0.8, "mean_absolute_difference_as_percent_of_the_mean_size": 3.2, "mean_absolute_difference_in_changes_between_members_as_percent_of_their_mean_size": 15.6}}}, {"quantity": "the polar phase's e33, in C/m²", "methods_and_checks": ["DFT, for one domain at 0 K, from structures that the learned potential PET-MAD proposed. Each functional has its own relaxations. Signs are for an axis along the polarisation, as counted from the fluorite structure. This quantity wasn't checked against measurements in HfO2 or ZrO2."], "members": [{"member": "Hf0.5Zr0.5O2", "r²SCAN+rVV10": -1.86, "r²SCAN": -1.89, "PBEsol": -1.7, "LDA": -1.87, "HSE06": -2.05}, {"member": "HfO2", "r²SCAN+rVV10": -1.67, "r²SCAN": -1.64, "PBEsol": -1.56, "LDA": -1.69, "HSE06": -1.74}, {"member": "ZrO2", "r²SCAN+rVV10": -2.11, "r²SCAN": -2.28, "PBEsol": -1.89, "LDA": -2.12, "HSE06": -1.93}], "agreement": {"margin": 0.015, "all methods": {"on_each_member's_sign": {"agree": 3, "disagree": 0}, "on_each_pair's_order": {"agree": 2, "disagree": 1}}, "r²SCAN against r²SCAN+rVV10": {"on_each_member's_sign": {"agree": 3, "disagree": 0}, "on_each_pair's_order": {"agree": 3, "disagree": 0}, "mean_difference": -0.0567, "mean_absolute_difference_as_percent_of_the_mean_size": 4.1, "mean_absolute_difference_in_changes_between_members_as_percent_of_their_mean_size": 45.5}, "PBEsol against r²SCAN+rVV10": {"on_each_member's_sign": {"agree": 3, "disagree": 0}, "on_each_pair's_order": {"agree": 3, "disagree": 0}, "mean_difference": 0.163, "mean_absolute_difference_as_percent_of_the_mean_size": 8.7, "mean_absolute_difference_in_changes_between_members_as_percent_of_their_mean_size": 25.0}, "LDA against r²SCAN+rVV10": {"on_each_member's_sign": {"agree": 3, "disagree": 0}, "on_each_pair's_order": {"agree": 3, "disagree": 0}, "mean_difference": -0.0133, "mean_absolute_difference_as_percent_of_the_mean_size": 0.7, "mean_absolute_difference_in_changes_between_members_as_percent_of_their_mean_size": 2.3}, "HSE06 against r²SCAN+rVV10": {"on_each_member's_sign": {"agree": 3, "disagree": 0}, "on_each_pair's_order": {"agree": 2, "disagree": 1}, "mean_difference": -0.0267, "mean_absolute_difference_as_percent_of_the_mean_size": 7.8, "mean_absolute_difference_in_changes_between_members_as_percent_of_their_mean_size": 84.1}}}, {"quantity": "the polar phase's d33 with its plane clamped, in pm/V", "methods_and_checks": ["DFT, for one domain at 0 K, from structures that the learned potential PET-MAD proposed. Each functional has its own relaxations. Signs are for an axis along the polarisation, as counted from the fluorite structure. This quantity wasn't checked against measurements in HfO2 or ZrO2."], "members": [{"member": "Hf0.5Zr0.5O2", "r²SCAN+rVV10": -5.38, "r²SCAN": -5.44, "PBEsol": -5.06, "LDA": -5.47, "HSE06": -5.86}, {"member": "HfO2", "r²SCAN+rVV10": -4.6, "r²SCAN": -4.47, "PBEsol": -4.45, "LDA": -4.71, "HSE06": -4.72}, {"member": "ZrO2", "note": "Its own record lists a doubt. The polar phase's softest strain has a modulus of 78 GPa in r²SCAN+rVV10, 64 GPa in r²SCAN, 74 GPa in PBEsol, 81 GPa in LDA and 49 GPa in HSE06, so the constants d that involve it are uncertain.", "r²SCAN+rVV10": -6.35, "r²SCAN": -6.92, "PBEsol": -5.79, "LDA": -6.44, "HSE06": -5.6}], "agreement": {"margin": 0.05, "all methods": {"on_each_member's_sign": {"agree": 3, "disagree": 0}, "on_each_pair's_order": {"agree": 2, "disagree": 1}}, "r²SCAN against r²SCAN+rVV10": {"on_each_member's_sign": {"agree": 3, "disagree": 0}, "on_each_pair's_order": {"agree": 3, "disagree": 0}, "mean_difference": -0.167, "mean_absolute_difference_as_percent_of_the_mean_size": 4.7, "mean_absolute_difference_in_changes_between_members_as_percent_of_their_mean_size": 40.0}, "PBEsol against r²SCAN+rVV10": {"on_each_member's_sign": {"agree": 3, "disagree": 0}, "on_each_pair's_order": {"agree": 3, "disagree": 0}, "mean_difference": 0.343, "mean_absolute_difference_as_percent_of_the_mean_size": 6.3, "mean_absolute_difference_in_changes_between_members_as_percent_of_their_mean_size": 23.4}, "LDA against r²SCAN+rVV10": {"on_each_member's_sign": {"agree": 3, "disagree": 0}, "on_each_pair's_order": {"agree": 3, "disagree": 0}, "mean_difference": -0.0967, "mean_absolute_difference_as_percent_of_the_mean_size": 1.8, "mean_absolute_difference_in_changes_between_members_as_percent_of_their_mean_size": 1.1}, "HSE06 against r²SCAN+rVV10": {"on_each_member's_sign": {"agree": 3, "disagree": 0}, "on_each_pair's_order": {"agree": 2, "disagree": 1}, "mean_difference": 0.05, "mean_absolute_difference_as_percent_of_the_mean_size": 8.3, "mean_absolute_difference_in_changes_between_members_as_percent_of_their_mean_size": 70.3}}}, {"quantity": "the tetragonal phase's mean static permittivity", "methods_and_checks": ["DFT, for one domain at 0 K, from structures that the learned potential PET-MAD proposed. Each functional has its own relaxations. Against measurements, the static permittivity of stress-free cells in r²SCAN+rVV10 had errors of −31 to +145% (8 values) in HfO2 and its alloys and −11 to +27% (6 values) in ZrO2 and its alloys."], "members": [{"member": "Hf0.5Zr0.5O2", "note": "No value in r²SCAN+rVV10. It relaxed to a structure nearer to the polar phase."}, {"member": "HfO2", "note": "In every method the tetragonal cell has distorted with the cell's own period, and only 37 to 47% of the Hf and Zr that could have eight bonds keep them. That can halve its permittivity.", "r²SCAN+rVV10": 35.6, "PBEsol": 36.9, "LDA": 36.4}, {"member": "ZrO2", "note": "In r²SCAN the tetragonal cell has distorted with the cell's own period, and only 73% of the Hf and Zr that could have eight bonds keep them. That can halve its permittivity. The other methods are in a less distorted form.", "r²SCAN+rVV10": 49.6, "r²SCAN": 69.1, "PBEsol": 57.5, "LDA": 40.9}], "agreement": {"margin": 0.4, "all methods": {"on_each_member's_sign": {"agree": 2, "disagree": 0}, "on_each_pair's_order": {"agree": 1, "disagree": 0}}, "PBEsol against r²SCAN+rVV10": {"on_each_member's_sign": {"agree": 2, "disagree": 0}, "on_each_pair's_order": {"agree": 1, "disagree": 0}, "mean_difference": 4.6, "mean_absolute_difference_as_percent_of_the_mean_size": 10.8, "mean_absolute_difference_in_changes_between_members_as_percent_of_their_mean_size": 47.1}, "LDA against r²SCAN+rVV10": {"on_each_member's_sign": {"agree": 2, "disagree": 0}, "on_each_pair's_order": {"agree": 1, "disagree": 0}, "mean_difference": -3.95, "mean_absolute_difference_as_percent_of_the_mean_size": 11.2, "mean_absolute_difference_in_changes_between_members_as_percent_of_their_mean_size": 67.9}}}, {"quantity": "the monoclinic phase's mean static permittivity", "methods_and_checks": ["DFT, for one domain at 0 K, from structures that the learned potential PET-MAD proposed. Each functional has its own relaxations. Against measurements, the static permittivity of stress-free cells in r²SCAN+rVV10 had errors of −31 to +145% (8 values) in HfO2 and its alloys and −11 to +27% (6 values) in ZrO2 and its alloys."], "members": [{"member": "Hf0.5Zr0.5O2", "r²SCAN+rVV10": 20.0, "r²SCAN": 20.6, "PBEsol": 20.9, "LDA": 19.7, "HSE06": 20.6}, {"member": "HfO2", "r²SCAN+rVV10": 18.7, "r²SCAN": 19.3, "PBEsol": 19.7, "LDA": 18.7, "HSE06": 19.1}, {"member": "ZrO2", "r²SCAN+rVV10": 21.3, "r²SCAN": 21.9, "PBEsol": 22.2, "LDA": 20.8, "HSE06": 22.4}], "agreement": {"margin": 0.2, "all methods": {"on_each_member's_sign": {"agree": 3, "disagree": 0}, "on_each_pair's_order": {"agree": 3, "disagree": 0}}, "r²SCAN against r²SCAN+rVV10": {"on_each_member's_sign": {"agree": 3, "disagree": 0}, "on_each_pair's_order": {"agree": 3, "disagree": 0}, "mean_difference": 0.6, "mean_absolute_difference_as_percent_of_the_mean_size": 3.0, "mean_absolute_difference_in_changes_between_members_as_percent_of_their_mean_size": 0.0}, "PBEsol against r²SCAN+rVV10": {"on_each_member's_sign": {"agree": 3, "disagree": 0}, "on_each_pair's_order": {"agree": 3, "disagree": 0}, "mean_difference": 0.933, "mean_absolute_difference_as_percent_of_the_mean_size": 4.7, "mean_absolute_difference_in_changes_between_members_as_percent_of_their_mean_size": 3.8}, "LDA against r²SCAN+rVV10": {"on_each_member's_sign": {"agree": 3, "disagree": 0}, "on_each_pair's_order": {"agree": 3, "disagree": 0}, "mean_difference": -0.267, "mean_absolute_difference_as_percent_of_the_mean_size": 1.3, "mean_absolute_difference_in_changes_between_members_as_percent_of_their_mean_size": 19.2}, "HSE06 against r²SCAN+rVV10": {"on_each_member's_sign": {"agree": 3, "disagree": 0}, "on_each_pair's_order": {"agree": 3, "disagree": 0}, "mean_difference": 0.7, "mean_absolute_difference_as_percent_of_the_mean_size": 3.5, "mean_absolute_difference_in_changes_between_members_as_percent_of_their_mean_size": 26.9}}}]}